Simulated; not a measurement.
{"formula": "TlPdH2F8", "space_group": "P-1", "property": "relaxed structure and formation energy", "method": {"name": "r²SCAN+rVV10", "program": "dft", "known_error": "On layered crystals in our tests, it missed measured formation enthalpies by 0.08 eV per atom and volumes by 1.9% on average; but in 131 F-rich crystals, r²SCAN+rVV10, mostly without a U, made every volume smaller than the measured one, by 6% on average. Its competing phases and elements may have used any of our builds. Put on one zero, their energies agreed within 0.13 meV per atom in nine of ten, but about one magnetic run in fifty ended in another state."}, "notes": ["DFT took every step of the relaxation. No distortion of lower symmetry was looked for, except any that an order of spins or orbitals brings, so the crystal may be unstable against one.", "The values with spin–orbit coupling rest on a further run, with no atom moved and the spins started along c. All the others leave it out.", "The hull is built from a list of measured and predicted phases of these elements, in the same method. Most of those were relaxed by a learned potential and then loosely by DFT, which in a few left the potential's cell as it was.", "In our tests the cohesive energies of 22 transition metals missed by 0.4 eV per atom on average, and a compound carries its elements' errors in proportion.", "Without spin–orbit coupling, which lowers free atoms of Tl, Pb, Bi and Po, the cohesive energy is too high.", "A label such as F1 counts that element's sites, in the structure's order.", "Through its 6 F, Tl shares edges with 2 Tl. Through its 6 F, Pd shares edges with 2 Pd.", "Our list of phases has no other structure of this formula, so none was compared.", "Its gap is called direct or indirect in the zone of the magnetic cell, which is twice as large as the crystal's primitive cell and folds its bands.", "Without a U, the gap in r²SCAN+rVV10 of a compound with moments on an open d shell can be several times too narrow.", "r²SCAN+rVV10 can choose the wrong magnetic order, or give one to a crystal that really has none."], "caution": "Some of these results are doubtful; see the notes after them.", "values": {"formation_energy_eV_per_atom": -1.681, "energy_above_hull_meV_per_atom": 68, "cohesive_energy_eV_per_atom": 3.23, "band_gap_eV": 1.05, "gap_is_direct": false, "least_direct_gap_eV": 1.14, "density_g_per_cm3": 5.76, "volume_Å3_per_atom": 11.17, "magnetic_order": "antiferromagnetic", "kind_of_order_is_decided_in_this_method": true, "net_moment_μB_per_formula_unit": 0.0, "formation_energy_with_spin_orbit_eV_per_atom": -1.671, "band_gap_with_spin_orbit_eV": 1.04, "dimensions_of_bonding": 2, "is_polar": false, "nearest_neighbours_Å": {"H–F": 1.06, "Pd–F": 1.97, "Tl–F": 2.15}, "neighbours": {"Tl": "6 F (2 at 2.15, 2 at 2.17 and 2 at 2.21 Å) [TlF₆ octahedron, angles 76 to 104°]", "Pd": "6 F (4 at 1.97 and 2 at 2.22 Å)", "H": "2 F at 1.06 and 1.24 Å (179° apart)", "F1": "1 H at 1.24 Å and 1 Pd at 1.97 Å", "F2": "1 H at 1.06 Å and 1 Tl at 2.21 Å", "F3": "2 Tl at 2.15 and 2.17 Å (104° apart)", "F4": "2 Pd at 1.97 and 2.22 Å (109° apart)"}, "shortest_distances_of_other_pairs_Å": {"Tl–Tl": 3.41, "Pd–Pd": 3.41}, "lowest_mixture_of_other_formulas": [{"formula": "HF", "space_group": "Cmc2_1", "share_of_atoms": 0.333, "formation_energy_eV_per_atom": -1.678, "structure_is_from": "our own calculations"}, {"formula": "PdF3", "space_group": "R-3", "share_of_atoms": 0.333, "formation_energy_eV_per_atom": -1.502, "structure_is_from": "our own calculations"}, {"formula": "TlF3", "space_group": "Pnma", "share_of_atoms": 0.333, "formation_energy_eV_per_atom": -2.064, "structure_is_from": "the Materials Project"}], "energy_above_that_mixture_meV_per_atom": 68}, "structure": {"cell": {"a": 3.414, "b": 4.819, "c": 9.066, "alpha": 74.33, "beta": 80.84, "gamma": 69.29}, "sites": [["Tl", "1a", 0, 0, 0], ["Pd", "1g", 0, 0.5, 0.5], ["H", "2i", 0.0145, 0.7375, 0.7426], ["F", "2i", 0.0824, 0.4688, 0.2844], ["F", "2i", 0.0928, 0.9133, 0.7676], ["F", "2i", 0.37, 0.3027, 0.9604], ["F", "2i", 0.4234, 0.7752, 0.4633]], "relaxed_in": "r²SCAN+rVV10", "before_relaxation": {"source": "a calculated one from the Alexandria database", "space_group": "P-1", "cell": {"a": 3.464, "b": 5.023, "c": 9.365, "alpha": 77.08, "beta": 83.25, "gamma": 71.96}, "sites": [["Tl", "1a", 0, 0, 0], ["Pd", "1g", 0, 0.5, 0.5], ["H", "2i", 0.0141, 0.7417, 0.7396], ["F", "2i", 0.0806, 0.4509, 0.2927], ["F", "2i", 0.0954, 0.912, 0.7731], ["F", "2i", 0.3827, 0.2886, 0.9547], ["F", "2i", 0.4296, 0.7567, 0.4617]]}}, "notes_on_the_results": {"notes": ["The strongest bonds, judged by their lengths, form layers, and the shortest contact between those is H–F at 2.55 Å. Between atoms other than H it is F–F at 2.66 Å.", "Started from a learned potential's guess instead, DFT relaxes the crystal into another form, which isn't clearly lower.", "The formation energy is relative to hcp Tl, fcc Pd (ferromagnetic in r²SCAN+rVV10, unlike the real metal; the moments lower that metal by about 10 meV per Pd atom), H₂ molecules and F₂ molecules."]}, "run_times": {"relaxation_and_ground_state": ["The learned potential PET-MAD, first guess at the structure, which DFT may not use (12 atoms): 10 s on 4 vCPUs (AMD EPYC).", "r²SCAN+rVV10 single point, 49 runs (spin-polarised): from 5 s (12 atoms, 80 k-points) to 53 s (12 atoms, 320 k-points) on 16 vCPUs (Intel Xeon), summing to 10 min.", "r²SCAN+rVV10 single point, 2 runs (12 atoms, 100 k-points, light settings): 12 s each on 4 vCPUs (Intel Xeon).", "r²SCAN+rVV10 relaxation, 13 runs (spin-polarised): from 7 s (12 atoms, 80 k-points, 2 steps) to 70 s (12 atoms, 162 k-points, 8 steps) on 16 vCPUs (Intel Xeon), summing to 6.9 min.", "r²SCAN+rVV10 single point with band energies, 3 runs (24 atoms, spin-polarised): from 19 s (24 k-points, bands at 15 k-points) to 49 s (160 k-points, bands at 101 k-points) on 16 vCPUs (Intel Xeon), summing to 95 s.", "r²SCAN+rVV10+SOC single point with band energies (24 atoms, 24 k-points, bands at 15 k-points): 60 s on 16 vCPUs (Intel Xeon).", "Together these used 5.2 vCPU-hours."]}}